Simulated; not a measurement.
{"formula": "Na2CuMnCl6", "space_group": "P1", "property": "band gap", "method": {"name": "HSE06, without phonons or spin–orbit coupling", "program": "dft", "known_error": "In our tests on 44 magnetic insulators of 3d metals, HSE06 missed the measured gap, mostly an edge of absorption, by 0.7 eV on average, and was usually too wide."}, "notes": ["The least direct gap is taken within one spin.", "HSE06's band edges were sought on its k-mesh, at points where the ground state's bands lie at or near their edges, and where its own levels pointed to a narrower gap. So a place that symmetry doesn't fix is usually taken from those bands, and is only rough.", "Coordinates of k are in the reciprocal axes of the conventional cell.", "The remaining notes are on the crystal's structure and ground state.", "r²SCAN binds monovalent Cu in halides too weakly against divalent Cu and the metal, by 0.3 to 0.5 eV for each Cu atom in our tests against measurement. So it makes the real CuCl, CuBr and CuI unstable, and halides with less Cu too stable.", "r²SCAN+U can choose the wrong magnetic order, or give one to a crystal that really has none."], "caution": "The crystal's structure or ground state is in some doubt; see the notes after the results.", "values": {"band_gap_eV": 2.22, "gap_type": "indirect", "valence_top_at": "Γ", "conduction_bottom_at": "near k = (0.33, 0.27, 0.49)", "least_direct_gap_eV": 2.31, "least_direct_gap_at": "zone-boundary point k = (0.5, 0, 0)", "sizes_of_the_largest_moments_within_atomic_spheres_μB": {"Mn": 4.43, "Cu": 0.68}}, "structure": {"cell": {"a": 6.421, "b": 6.434, "c": 7.533, "alpha": 89.48, "beta": 65.73, "gamma": 62.43}, "sites": [["Na", "1a", 0, 0, 0], ["Na", "1a", 0.0028, 0.4925, 0.4937], ["Cu", "1a", 0.6492, 0.6654, 0.009], ["Mn", "1a", 0.344, 0.3057, 0.9701], ["Cl", "1a", 0.1811, 0.2477, 0.7474], ["Cl", "1a", 0.2045, 0.0821, 0.2214], ["Cl", "1a", 0.5082, 0.5777, 0.7926], ["Cl", "1a", 0.5088, 0.428, 0.1977], ["Cl", "1a", 0.7842, 0.8956, 0.7961], ["Cl", "1a", 0.8641, 0.6851, 0.1878]], "relaxed_in": "r²SCAN+U (U = 1.7 eV on Mn)", "starting_structure": "a calculated one from the Alexandria database"}, "ground_state": {"method": "r²SCAN+U", "program": "dft", "energy_above_hull_meV_per_atom": 37, "band_gap_eV": 0.89, "magnetic_order": "ferrimagnetic", "kind_of_order_is_decided_in_this_method": false}, "notes_on_the_results": {"notes": ["Both edges belong to the majority spin.", "The remaining notes are on the crystal's structure and ground state.", "The crystal's relaxation began in space group R3 with 10 atoms in the primitive cell, and didn't keep that symmetry.", "The magnetic order is undecided, since an order that lay near or below parallel spins in rougher runs has no final run on this structure."]}, "run_times": {"this_property": ["HSE06 single point with band energies (10 atoms, 48 k-points, bands at 7 k-points, spin-polarised): 65 s on 16 vCPUs (Intel Xeon)."]}}